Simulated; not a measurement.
{"formula": "CaSn2S5", "space_group": "Pmmn", "property": "dielectric response", "method": {"name": "r²SCAN perturbation theory for the field, and r²SCAN+rVV10 finite displacements for the vibrations, at 0 K", "program": "dft", "known_error": "In our tests against measurements, in r²SCAN, electronic permittivities of main-group and closed-shell compounds were typically 4% too high (65 crystals), and static ones under 20 were 4% off (85, mostly measured at room temperature)."}, "notes": ["The indices and the reflectance, at normal incidence, hold well below the gap and above the vibrations, and the polarisability is by Clausius and Mossotti's relation. A single permittivity is a mean over directions, and the single index and the reflectance follow from the mean electronic permittivity. The principal indices are listed lowest first, and the birefringence is their spread.", "Tensors have x along a and y in the plane of a and b, and a Born tensor is that of the atom at its site's listed position, with a row for each direction of the field. An element's sites are numbered in the structure's order.", "The listed frequencies are harmonic, at Γ and transverse, with each degenerate set given once. Stability away from Γ wasn't calculated.", "The values leave out spin–orbit coupling.", "The remaining notes are on the crystal's structure and ground state.", "The gap in r²SCAN+rVV10 is typically 20 to 30% too narrow, by our tests."], "caution": "The crystal's structure or ground state is in some doubt; see the notes after the results.", "values": {"static_permittivity": 10.7, "electronic_permittivity": 5.12, "ionic_permittivity": 5.58, "refractive_index": 2.26, "principal_refractive_indices": [2.229, 2.258, 2.303], "birefringence": 0.075, "reflectance_below_the_gap": 0.15, "electronic_polarisability_Å3_per_formula_unit": 29.6, "static_permittivity_tensor": [[9.94, 0, 0], [0, 14.2, 0], [0, 0, 7.91]], "electronic_permittivity_tensor": [[5.3, 0, 0], [0, 4.97, 0], [0, 0, 5.1]], "born_charges_e": [{"site": "Ca", "mean": 2.36, "tensor": [[2.69, 0, 0], [0, 1.81, 0], [0, 0, 2.57]]}, {"site": "Sn", "mean": 3.13, "tensor": [[3.58, 0, 0], [0, 3.28, -0.48], [0, -0.33, 2.52]]}, {"site": "S1", "mean": -2.01, "tensor": [[-1.27, 0, 0], [0, -2.74, 0], [0, 0, -2.02]]}, {"site": "S2", "mean": -1.73, "tensor": [[-2.82, 0, 0], [0, -1.46, -0.1], [0, 0, -0.9]]}, {"site": "S3", "mean": -1.58, "tensor": [[-1.48, 0, 0], [0, -1.36, -0.36], [0, -0.52, -1.89]]}], "infrared_active_frequencies_cm-1": [27, 67, 81, 97, 105, 110, 128, 169, 219, 233, 237, 277, 307, 323, 328, 348, 394, 407], "permittivity_that_each_adds": [1.07, 0.43, 0.17, 1.34, 0.08, 0.3, 0.01, 0.13, 0.06, 0.6, 0.26, 0.21, 0.51, 0.07, 0.0, 0.17, 0.01, 0.15], "other_optical_frequencies_cm-1": [22, 26, 36, 49, 54, 59, 70, 71, 107, 128, 137, 143, 144, 144, 167, 215, 233, 250, 276, 308, 315, 316, 324, 326, 371, 398, 407], "highest_polar_longitudinal_frequency_cm-1": 427}, "structure": {"origin_choice": 2, "cell": {"a": 3.815, "b": 17.381, "c": 6.462}, "sites": [["Ca", "2a", 0.25, 0.25, 0.0327], ["Sn", "4e", 0.25, 0.6245, 0.4892], ["S", "2b", 0.25, 0.75, 0.303], ["S", "4e", 0.25, 0.066, 0.6835], ["S", "4e", 0.25, 0.6396, 0.8456]], "relaxed_in": "r²SCAN+rVV10", "starting_structure": "a calculated one from the Alexandria database"}, "ground_state": {"method": "r²SCAN+rVV10", "program": "dft", "energy_above_hull_meV_per_atom": 125, "magnetic_order": "none"}, "notes_on_the_results": {"notes": ["Light that passes straight through the layers has indices of 2.258 and 2.303, which differ by 0.046.", "For a field straight across the layers the static permittivity is 14.3. Of the 5.58 that the ions add to the mean permittivity, 1.34 comes from the vibration at 97 cm⁻¹ (kinetic energy 56% S and 41% Sn), 1.07 from that at 27 cm⁻¹ (59% S, 31% Sn and 11% Ca) and 0.60 from that at 233 cm⁻¹ (66% Ca and 34% S). The polar vibrations' mean frequency, weighted by what each adds and taken over inverse squares, is 56 cm⁻¹.", "The lowest optical vibration's kinetic energy is 56% Sn, 33% S and 11% Ca, and the highest one's 76% S and 24% Sn.", "The structure's symmetry forbids piezoelectricity.", "The remaining notes are on the crystal's structure and ground state.", "Another structure of this formula, one from the Materials Project in space group Pbam, lies 48 meV per atom below the crystal."]}, "run_times": {"this_property": ["r²SCAN+rVV10 finite-difference Γ-point phonons with their ground state (16 atoms, 36 k-points): 1.9 min on 16 vCPUs (Intel Xeon).", "r²SCAN DFPT permittivity and Born charges with their ground state (16 atoms, 36 k-points, 180-point k-mesh for the density and further k-points of its own for the field's response): 2.1 min on 16 vCPUs (Intel Xeon).", "Together these used 66 vCPU-minutes."]}}